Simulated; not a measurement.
{"formula": "SrWO4", "space_group": "Cmc2_1", "property": "dielectric response", "method": {"name": "r²SCAN perturbation theory, at 0 K", "program": "dft"}, "notes": ["The indices and the reflectance, at normal incidence, hold well below the gap and above the vibrations, and the polarisability is by Clausius and Mossotti's relation. A single permittivity is a mean over directions, and the single index and the reflectance follow from the mean electronic permittivity. The principal indices are listed lowest first, and the birefringence is their spread.", "Tensors have x along a and y in the plane of a and b, and a Born tensor is that of the atom at its site's listed position, with a row for each direction of the field. An element's sites are numbered in the structure's order.", "The listed frequencies are harmonic, at Γ and transverse, with each degenerate set given once, and a negative one is imaginary. Stability away from Γ wasn't calculated.", "The values leave out spin–orbit coupling.", "The remaining notes are on the crystal's structure and ground state.", "The gap in r²SCAN is typically 20 to 30% too narrow, by our tests."], "caution": "Some of these results are doubtful; see the notes after them.", "values": {"static_permittivity": null, "electronic_permittivity": 4.57, "ionic_permittivity": null, "refractive_index": 2.14, "principal_refractive_indices": [2.056, 2.111, 2.239], "birefringence": 0.183, "reflectance_below_the_gap": 0.131, "electronic_polarisability_Å3_per_formula_unit": 10.5, "static_permittivity_tensor": null, "electronic_permittivity_tensor": [[5.01, 0, 0], [0, 4.23, 0], [0, 0, 4.46]], "born_charges_e": [{"site": "Sr", "mean": 2.73, "tensor": [[2.57, 0, 0], [0, 2.78, 0.41], [0, 0, 2.85]]}, {"site": "W", "mean": 7.9, "tensor": [[9.79, 0, 0], [0, 6.63, 0.28], [0, -0.9, 7.29]]}, {"site": "O1", "mean": -3.15, "tensor": [[-7.08, 0, 0], [0, -1.02, 0.06], [0, -0.14, -1.35]]}, {"site": "O2", "mean": -2.56, "tensor": [[-1.92, 0, 0], [0, -3.23, 0.82], [0, 1.04, -2.52]]}, {"site": "O3", "mean": -2.17, "tensor": [[-1.57, 0, 0], [0, -1.94, -1.07], [0, -1.16, -2.99]]}, {"site": "O4", "mean": -2.76, "tensor": [[-1.79, 0, 0], [0, -3.21, -1.7], [0, -1.97, -3.27]]}], "infrared_active_frequencies_cm-1": [-169, 58, 83, 107, 117, 151, 154, 171, 201, 233, 266, 282, 308, 326, 349, 362, 368, 399, 430, 436, 582, 628, 637, 692, 768, 878, 885], "permittivity_that_each_adds": null, "other_optical_frequencies_cm-1": [-102, 118, 218, 304, 345, 559], "highest_polar_longitudinal_frequency_cm-1": 914}, "measured": ["Measured on SrWO4 (I41/a): highest zone-centre phonon 921 cm⁻¹ (room-temperature Raman scattering).", "Measured on SrWO4 (I41/a): refractive index 1.8618 (at 589 nm, in the basal plane).", "Measured on SrWO4 (scheelite, I41/a): refractive index 1.8696 (at 546.1 nm, in the basal plane).", "Measured on SrWO4 (I41/a): refractive index 1.8719 (at 589 nm, along c)."], "structure": {"cell": {"a": 3.872, "b": 14.519, "c": 5.753}, "sites": [["Sr", "4a", 0, 0.1593, 0], ["W", "4a", 0, 0.4103, 0.0429], ["O", "4a", 0, 0.0807, 0.5721], ["O", "4a", 0, 0.3069, 0.2346], ["O", "4a", 0, 0.343, 0.7848], ["O", "4a", 0, 0.4747, 0.3837]], "relaxed_in": "r²SCAN", "starting_structure": "a calculated one from the Alexandria database"}, "ground_state": {"method": "r²SCAN", "program": "dft", "energy_above_hull_meV_per_atom": 99, "magnetic_order": "none"}, "notes_on_the_results": {"notes": ["The static permittivity is too unsure to count as a result. A vibration at Γ is imaginary, at 169i cm⁻¹, so in r²SCAN the crystal would distort, unless zero-point motion or heat holds it. The ions' response holds only at a minimum. Moving the atoms along the vibration at 169i cm⁻¹ would lower the space group to Cc. From the electrons and the real vibrations alone, the static permittivity would be 19.5 along a, 35.1 along b and 26.4 along c, with a mean of 27.0. That leaves out a polar vibration that came out imaginary or at zero, so a real crystal's value may be far higher for a field along that vibration's dipole.", "The lowest optical vibration's kinetic energy is 61% O and 34% W, and the highest one's 98% O.", "By site, the lowest vibration's kinetic energy is 34% W, 27% O4, 16% O1 and 13% O2.", "The remaining notes are on the crystal's structure and ground state.", "The crystal lies 99 meV per atom above another structure of this formula, one from the Materials Project in space group I4_1/a."], "on_the_method": {"known_error": "In our tests against measurements, in r²SCAN, electronic permittivities under 5, in transition metals' compounds, were typically 10% off (4 crystals)."}}, "run_times": {"this_property": ["r²SCAN DFPT Γ-point phonons, permittivity and Born charges with their ground state (12 atoms, 60 k-points, further k-points of its own for the field's response): 36 s on 16 vCPUs (Intel Xeon)."]}}